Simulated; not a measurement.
{"formula": "ScTiCuGa", "space_group": "F-43m", "property": "optical response and colour of a metal", "method": {"name": "r²SCAN", "program": "dft", "known_error": "In our tests on 21 metals, its reflectance near 633 nm missed the measured one by 4 percentage points in the median, but by 19 to 28 in copper, TiN and AuAl₂, and in an earlier test by 38 in VN."}, "notes": ["The spectrum is that of independent particles, without local fields or spin–orbit coupling. The free electrons' damping isn't calculated, but taken as 0.1 eV. The transitions between bands are smeared by 0.1 eV, and their lifetimes, which would smooth peaks and dips, are left out.", "A reflectance is a flat surface's at normal incidence, and the colour is that of its mirror reflection in daylight. They and ε are means over polarisations. The film is free-standing and has that mean ε, and the sunlight is AM1.5G. The sphere is far smaller than the wavelength, and a value for a range is a mean over photon energy. The dip is the lowest clear local minimum from 390 to 750 nm, and its place is only rough.", "The lowest plasmon is taken as the first energy at which ε₁ rises through zero with an ε₂ under 2, or under 5 if that zero is sharp. The strongest peak of energy loss can lie far higher. Over 8 eV ε₁ often grazes zero, so the plasmon can be many eV wide, and another zero could have counted. Its energy hasn't been tested against measurement.", "The remaining notes are on the crystal's structure and ground state.", "r²SCAN can give a metal moments that are too large, or that the real one lacks, and can choose the wrong order."], "caution": "Some of these results are doubtful; see the notes after them.", "values": {"unscreened_plasma_energy_of_free_electrons_eV": 1.7, "polarisation_of_plasmon_and_onset": "in the direction in which the crystal conducts best", "lowest_plasmon_eV": 14.36, "interband_onset_eV": null, "reflectance_percent": {"450 nm": 43, "550 nm": 39, "633 nm": 45, "650 nm": 47}, "permittivity_at_633_nm": {"ε1": 0.38, "ε2": 12}, "dip_in_reflectance": {"wavelength_nm": 540, "reflectance_percent": 39}, "interband_ε2": {"0.5 eV": 80, "0.75 eV": 38, "1 eV": 30, "1.25 eV": 28, "1.5 eV": 26, "2 eV": 12, "3 eV": 12, "5 eV": 8.4}, "colour_CIELAB": {"L*": 70, "a*": 4, "b*": -2, "C*": 5}, "sunlight_absorbed_by_an_opaque_piece_percent": 48, "daylight_through_a_10_nm_film_percent": 36, "width_of_hyperbolic_range_eV": null, "absorption_of_a_small_sphere_in_water_um2_per_um3": {"400 to 700 nm": 17, "700 to 1350 nm": 5.9}, "mean_interband_ε2_from_800_to_2500_nm": 35}, "structure": {"cell": {"a": 6.417}, "sites": [["Sc", "4a", 0, 0, 0], ["Ti", "4b", 0.5, 0.5, 0.5], ["Cu", "4c", 0.25, 0.25, 0.25], ["Ga", "4d", 0.75, 0.75, 0.75]], "relaxed_in": "r²SCAN", "starting_structure": "a calculated one from the Open Quantum Materials Database"}, "ground_state": {"method": "r²SCAN", "program": "dft", "energy_above_hull_meV_per_atom": 80, "magnetic_order": "antiferromagnetic"}, "notes_on_the_results": {"notes": ["The free electrons' plasma energy is 1.70 eV (1.8 along b, 1.8 along a and 1.5 along c). The plasmon is given for light polarised in the direction in which the crystal conducts best. That polarisation's ε₁ first rises through zero at 1.03 eV, but with an ε₂ of 24 that is too damped to count as a plasmon. The lowest zero that is sharp, or has little loss, is the plasmon at 14.36 eV.", "Up to 8 eV, the mean ε₂ of the transitions between bands has a local peak of 13 at 4.5 eV. For light polarised in the direction in which the crystal conducts best, the ε₂ of the transitions between bands is already over 1 at 0.3 eV, the lowest energy that is looked at, so no onset is given. A clear window, in which it stays under 1 just above the plasmon, is looked for only where the plasmon lies under 5 eV.", "At 633 nm, by axis, ε is −0.45 + 11i along c, 0.79 + 13i along b and 0.79 + 13i along a.", "The absorption of a small sphere of it in water has no strong, clear peak between 0.5 and 5 eV, but rises to 59 μm² per μm³ by 5 eV. The sphere's plasmon needs ε₁ near −3.5 and a small ε₂.", "From 0.44 eV to 1.03 eV, ε₁ is negative for one polarisation and positive for another, and that is the widest of several such stretches. But to count as hyperbolic it has to be larger in size than ε₂ in both, and no such range is 0.05 eV wide. Within that stretch it comes nearest at 0.66 eV, where ε is −13 + 41i along a and 14 + 46i along c.", "r²SCAN puts the filled d bands of Cu too high, so any transitions from them begin too low, in a true metal by some tenths of an eV. These are the figures of the magnetic order that is given, and can change much with that order. The plasma energy and colour can be far off if the moments are false. Its magnetic order, with its orbitals, has less symmetry than the structure, and so adds to any difference between polarisations. Domains, or warmth, would average that part out.", "The order of its spins splits polarisations that the structure makes alike, so its contrast between polarisations and any hyperbolic range may owe something to that order, and aren't given as values.", "The remaining notes are on the crystal's structure and ground state.", "In its magnetic order, a distortion strains the crystal by up to 1.4%, which is averaged out in the structure that is given."]}, "run_times": {"this_property": ["r²SCAN single point with independent-particle optics (8 atoms, 1,728 k-points, 116 bands, k·p interpolation between the k-points, spin-polarised): 99 s on 16 vCPUs (AMD EPYC)."]}}